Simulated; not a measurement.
{"formula": "Rb2MnI2Cl4", "space_group": "I4/mmm", "property": "magnetocrystalline anisotropy and orbital moments", "method": {"name": "r²SCAN with spin–orbit coupling, in the projected form, by second variation", "program": "dft", "known_error": "Our tests hardly cover such a crystal, and so don't give its error. r²SCAN has no unique form for spins that can tilt. On 60 random magnets with small cells, in the DFT code but with older PAW data and coarser k-meshes, the spin–orbit part in its multicollinear form, which we trust less, differed from the projected form's by a median of 21%, and had the other sign for 6. In the projected form, second variation came within 10% of self-consistent runs for 56 of the 58 of those that had both."}, "notes": ["None of the insulators with first-row d³ or high-spin d⁵ ions that we set against measurement had a measured anisotropy over 0.3 meV per magnetic atom. Where the calculated one was larger, PBE and r²SCAN have differed by as much as a factor of two or three.", "The anisotropy is for 0 K, and includes the dipolar energy. We haven't tested the orbital moments against measurements.", "The remaining notes are on the crystal's structure and ground state.", "In our tests on five chlorides and bromides, the gap in r²SCAN with a U was up to 1.5 eV too narrow.", "With spin–orbit coupling a gap in r²SCAN+U+rVV10 is usually too narrow, so it needn't be nearer the real one than the gap without.", "r²SCAN+U+rVV10 can choose the wrong magnetic order, or give one to a crystal that really has none."], "caution": "Some of these results are doubtful; see the notes after them.", "values": {"anisotropy_constant_MJ_per_m3": 0.57, "anisotropy_energy_meV_per_magnetic_atom": 0.98, "easy_axis": "c", "direction_is_clear_of_the_known_error": null, "spin_magnetisation_T": 0.13, "orbital_moments_μB": {"spins along c": {"Mn": -0.01, "I": 0.017}, "spins along a": {"Mn": 0.025, "I": 0.08}}}, "structure": {"cell": {"a": 7.813, "c": 9.06}, "sites": [["Rb", "4d", 0, 0.5, 0.25], ["Mn", "2a", 0, 0, 0], ["I", "4e", 0, 0, 0.3234], ["Cl", "8h", 0.2064, 0.2064, 0]], "relaxed_in": "r²SCAN+U+rVV10 (U = 1.7 eV on Mn)", "starting_structure": "a calculated one from the Alexandria database"}, "ground_state": {"method": "r²SCAN+U+rVV10", "program": "dft", "energy_above_hull_meV_per_atom": 132, "magnetic_order": "ferromagnetic"}, "notes_on_the_results": {"notes": ["These values may be far off, even in sign, since it is an insulator whose Mn has 4 of one spin's d orbitals, and none of the other's, over 80% full.", "Spin–orbit coupling is added to the collinear state by second variation. In r²SCAN the spin moments within atomic spheres are Mn 3.42, I −0.21, Cl −0.03 μB. This calculation leaves out the U, so its moments and gap differ from the ground state's. Without spin–orbit coupling, and on a rough k-mesh, the gap is about 0.3 eV.", "The easy axis comes out as c. Spins at right angles to it, along a, cost 0.98 meV per magnetic atom more, so K = 0.57 MJ/m³, to within about 0.04 from the k-points and their smearing.", "In meV per magnetic atom, the energy along a less that along c is made of +0.99 from spin–orbit coupling in second variation and −0.02 from the dipolar fields between the atoms (without a sample's shape). Half the change in each element's spin–orbit energy is Rb +0.00, Mn +0.21, I +0.67, Cl −0.01. That splits what two elements cause together equally between them, and would add up to the first part if second order were exact.", "Orbital moments are means over a site's atoms, projected on orthogonalised (Löwdin) atomic orbitals, in second variation, and positive where parallel to the atom's spin.", "The anisotropy field 2|K|/M would be 11.2 T and the hardness 6.67, but no field, magnetic hardness or energy product is given as a value where μ₀M is under 0.2 T.", "The dipolar part is summed over the spin density of the run without spin–orbit coupling. It leaves out each atom's field on itself, taking an atom to be all the points that lie nearest to it. With touching spheres as the atoms, it would be −0.01 meV per magnetic atom, in place of −0.02.", "In its projected form, r²SCAN sees the spin density only along the direction that is being tested, so a tilt of the spins away from that direction has no exchange field.", "The finest k-mesh has 600 points, with a smearing of 0.05 eV. The directions are compared by their free energies at that smearing. The PAW data and the cutoff, of 528 eV, are the defaults of the DFT code.", "The remaining notes are on the crystal's structure and ground state.", "The crystal's relaxation moved far from the starting structure."]}, "run_times": {"this_property": ["r²SCAN single point (9 atoms, 75 k-points, spin-polarised): 10 s on 4 vCPUs (Intel Xeon).", "NumPy and SciPy, dipolar sum over the spin density: 6 s on 4 vCPUs (Intel Xeon).", "r²SCAN single point with force-theorem magnetic anisotropy, continued from the converged state (9 atoms, 75 k-points, 600-point k-mesh for the non-self-consistent bands, spin-polarised): 57 s on 4 vCPUs (Intel Xeon).", "Together these used 4.9 vCPU-minutes."]}}